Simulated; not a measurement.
{"defect": "a dangling bond on Si, backed by two Si and one O", "passivant": "H", "place": "0.7 Å into the Si from interface 1, the upper (001) face of Si under HfSiO₄", "stack": "HfSiO₄ on Si(001)", "series": ["one dangling bond's passivants (at H108, a dangling bond on Si, backed by two Si and one O) in a stack of HfSiO₄ on Si(001), by the passivant", "H on the dangling bonds in a stack of HfSiO₄ on Si(001)"], "model": "The clean cell has 234 atoms and is 10.9 × 10.9 Å in the plane. It repeats 17 Å of Si and 16 Å of amorphous HfSiO₄, with no vacuum. The cell is a periodic stack of 17 Å of Si(001), at its own r²SCAN lattice in the plane, and 16 Å of amorphous HfSiO₄, of about 5.5 g/cm³. The channel's two faces have 24 Si–O and 4 Si–H bonds, and 2 Si–Si between their own atoms. The film has just enough oxygen to close every shell. The learned potentials NEP89 and PET-MAD melted the film and cooled it over about 160 ps, with restraints that kept the faces' chosen bonds, the layers and a small dipole, and kept it from crystallising. It was chosen from several such quenches for a clean gap and a weak field in the channel, in r²SCAN. r²SCAN made and undid 24 defects in it, to let it settle, and relaxed its atoms and its period. A real interface has many local structures, and this is only one model.", "method": "Plane-wave PAW DFT in our DFT code, with waves that fade out about a cutoff of 510 eV and end at 561, the one k-point (¼, ¼, ¼) and 0.01 eV of Gaussian smearing. The meta-GGA r²SCAN and the screened hybrid HSE06 each relaxed all the atoms, at a fixed lattice. The learned potential PET-MAD, which knows no charge, relaxed 11 starts of the bare defect and 13 with the passivant, and proposed their forms. Rough neutral single points, and then the relaxed states' orbitals, suggested which charges could be stable with the Fermi level between about -1.6 and 2.7 eV on HSE06's scale below. No charge past ±4 was tried, nor past ±2 in a cell that differs from the clean one only by an O atom or an added H. r²SCAN relaxed the likeliest forms, and any that were built by rule, with the charge +1, 0 or −1 when bare and 0 with the passivant. In each charge that the passivated one held, it also relaxed any new form among the lowest two that another learned potential found from those forms and 32 or more distortions. HSE06 relaxed the lowest of them, and further starts. Each charge's lowest state was then solved again with a free spin and a search for lower electronic states. A charge counts only if it stays at the defect, and its periodic images are removed by this study's own solution of Komsa and Pasquarello's model for layered dielectrics. The single points are only of the charges that HSE06 holds. So small a cell can't show a shallow level. A layer's band edges are calculated apart, in the same functional on a k-mesh, and lined up by the potential at its inner atoms. They are the bulk material's, and lack a thin layer's confinement, though a monolayer's are those of the lone sheet. A crystal's have r²SCAN's shift from spin–orbit coupling, which nothing else has, and a glass's lie in the tails of its bands. No energy has vibrations or temperature.", "known_errors": "Against 10 measured activation energies of H₂'s reaction with dangling bonds and of the H's loss, with zero-point terms, HSE06 was 0.35 eV off on average (16% of their size). That missed our marks, but beat predicting no change between like cases. The others' mean misses were: HISS 0.36 eV (17%), r²SCAN 0.39 eV (18%). At the Si and Ge of a channel, its barriers counted from H₂ in the gas were on average 0.33 eV too low (21%), and its energies to free an H atom 0.48 eV too high (18%). Some of the measured barriers count from H₂ dissolved in the oxide, which could move that first error by 0.1 eV (6%) either way. Those are all in Si, SiGe, SiC or SiO₂, and no other material's, passivant's or step's energy was checked. r²SCAN's anharmonic X–H stretches were on average 2.6% from 12 measured ones, some of them on free surfaces. That failed our check, as it did no better between like cases than predicting no change. Against 10 measured levels of dangling bonds at Si and SiC under SiO₂, HSE06 was 0.58 eV off on average (28% of the gap). That failed our check, as it did no better between like cases than predicting no change. On Si its +1/0 levels were on average 0.31 eV too low (28%), and its 0/−1 levels 0.13 eV too high (12%). On SiC those of a C adatom over a second-layer C, which may not be the measured centre, were 2.01 eV too high (62%). Against 46 measured levels of main-group defects in bulk crystals, placed in the middle of such stacks' channels, HSE06 gave a value for 43, and was 0.13 eV off on average (7% of the gap). That missed our marks, but beat predicting no change between like cases. Against 24 measured levels of transition metals placed likewise, HSE06 was 0.18 eV off on average (13% of the gap). That passed our check. Against 9 measured levels in insulators, which are less surely assigned, HSE06 gave a value for 7, and was 0.54 eV off on average (8% of the insulator's calculated gap), mostly too low. That missed our marks, but beat predicting no change between like cases. Against 36 measured valence offsets at insulators, HSE06 was 0.73 eV off on average (36% of their size), mostly too low. That missed our marks, but beat predicting no change between like cases. HSE06's isotropic hyperfine couplings were a median of 22% from 9 measured ones. That missed our marks, but beat predicting no change between like cases. A 4×4 k-mesh moved r²SCAN's formation energies of seven defects by up to 0.03 eV (about 1%) in a stack on Si that is 12 Å wide, and a Si vacancy's by 0.18 eV (about 5%) in one of 11 Å. The search for forms had one round unless the method says two, and it can miss a lower one, above all in a glass. After one round, a harder search put some charge over 0.1 eV lower in r²SCAN in 18 of 70 random defects, by 0.55 eV on average (19% of those formation energies) and up to 1.3. After two, a third round did so in 8 of 50 others, by 0.47 eV on average (23% of those formation energies) and up to 1.0. A state with fewer than two unpaired electrons had our DFT code's light search for lower electronic states, and its standard one lowered none of 180 such states. In 139 defects, VASP's r²SCAN levels on the same structures differed by 0.02 eV on average (0.8% of the first layer's HSE06 gap). In 73 cases drawn at random, a wider search from another seed found a passivated form over 0.1 eV lower in r²SCAN for 21, by up to 3.44 eV (74% of its binding energy). In 69 cases, VASP's r²SCAN binding energy on the same structures differed by 0.03 eV on average (0.5%).", "notes": ["The passivated site is the clean stack's own, which was built round this H.", "In each charge the search preferred forms in which the passivant stays as a cap on that atom. One with other bonds can be lower.", "The lone interstitial: In HSE06's charge +1 it brings the new bonds Si44–H235 and Si55–H235. In HSE06's charge −1 it brings the new bond Si44–H235.", "With the passivant: No other charge was run, as no form had an orbital at the defect that could take one in that range. This cell can't show a shallow level."], "conventions": "Edges, levels and orbitals count from each functional's own valence edge of Si, where that layer comes nearest to the bare defect, though a lone interstitial inside that layer counts from the edge at its own place. A built-in field makes that edge vary with depth, which moves any energy that changes the charge. A binding energy is what it takes to remove the passivant, and a reaction energy is negative where passivation gives energy off. An energy at an edge or at mid-gap has the Fermi level there in Si, and each defect in its lowest held charge. Atoms keep their numbers in the clean stack, added ones follow those, and z runs across the layers. Each near atom is at its periodic image nearest the defect, so a bond may cross the cell's edge. An IAO charge is an atom's charge in our DFT code's intrinsic atomic orbitals.", "band_edges_eV": {"HSE06": {"Si": {"valence": 0.0, "conduction": 1.13}, "amorphous HfSiO₄": {"valence": -2.76, "conduction": 3.14}}, "HISS": {"Si": {"valence": 0.0, "conduction": 1.41}, "amorphous HfSiO₄": {"valence": -3.17, "conduction": 3.57}}, "TASK": {"Si": {"valence": 0.0, "conduction": 1.0}, "amorphous HfSiO₄": {"valence": -2.51, "conduction": 3.2}}, "r²SCAN": {"Si": {"valence": 0.0, "conduction": 0.76}, "amorphous HfSiO₄": {"valence": -2.22, "conduction": 2.53}}, "G₀W₀ from HSE06, in the bulk crystal, on HSE06's scale, with no like correction to the defect's levels": {"known_error": "G₀W₀'s edges aren't shown to be better than the hybrids'. It has no vertex terms or vibrations, its gap of Si is 1.41 eV, or 26% over the 1.12 measured at room temperature, and a start from r²SCAN made seven crystals' gaps 6 to 15% narrower.", "Si": {"valence": -0.55, "conduction": 0.86}}}, "binding_energy_eV": {"against a free H atom": {"with both in charge 0": {"HSE06": 3.54, "HISS": 3.62, "r²SCAN": 3.57}, "at the valence edge": {"HSE06": 3.18, "HISS": 3.12, "r²SCAN": 3.52}, "at mid-gap": {"HSE06": 3.54, "HISS": 3.62, "r²SCAN": 3.57}, "at the conduction edge": {"HSE06": 3.47, "HISS": 3.61, "r²SCAN": 3.57}}, "against interstitial H, as found at one place 7.9 Å into the Si": {"at the valence edge, where HSE06 gives that the charge +1": {"HSE06": 1.78, "r²SCAN": 2.25}, "at mid-gap, where HSE06 gives that the charge +1": {"HSE06": 2.71, "r²SCAN": 2.68}, "at the conduction edge, where HSE06 gives that the charge −1": {"HSE06": 2.51, "r²SCAN": 2.65}}}, "reaction_energy_at_mid-gap_eV": {"exchanging atoms with H₂ molecules": {"HSE06": -1.28, "HISS": -1.36, "r²SCAN": -1.23}}, "effect on the gap of Si": {"bare, it has a deep level in the gap; with the passivant, it is neutral across the gap": ["HSE06", "HISS", "r²SCAN"]}, "lowest_held_charges_as_the_Fermi_level_rises_through_that_gap": {"bare": {"HSE06": ["+1", "0", "−1"], "HISS": ["+1", "0", "−1"], "TASK": ["+1", "0", "−1"], "r²SCAN": ["+1", "0"]}, "passivated": {"HSE06": ["0"], "HISS": ["0"], "r²SCAN": ["0"]}}, "charge_transition_levels_eV": {"bare": {"+1/0": {"HSE06": 0.36, "HISS": 0.49, "TASK": 0.03, "r²SCAN": 0.05}, "0/−1": {"HSE06": 1.06, "HISS": 1.4, "TASK": 0.95, "r²SCAN": 0.8}}, "passivated": "No deep level was found."}, "agreement_of_the_functionals": {"spread_of_the_binding_energy_at_mid-gap": "0.08 eV, or 2% of HSE06's binding energy", "all_give_the_reaction_with_the_elements_one_sign": true, "all_give_one_effect_on_the_gap": true}, "bare_at_mid-gap_in_HSE06": [{"charge": "0", "net_spin_moment_mu_B": 1, "atoms": [{"atom": "Si97", "bonds_angstrom": {"O107": 1.67, "Si94": 2.32, "Si91": 2.323}, "bond_angles_degrees": [106.6, 108.0, 113.8], "iao_charge": 0.49, "iao_charge_in_the_clean_stack": 0.65}], "largest_move_of_a_host_atom_angstrom": {"within 5 Å": 0.06, "beyond": 0.03}, "hirshfeld_spins": {"Si97": 0.56}, "hyperfine_couplings_MHz": [{"atom": "Si97", "isotope": "Si-29", "isotropic": -412.3, "principal_values": [-547.6, -346.2, -343.2]}, {"atom": "Si91", "isotope": "Si-29", "isotropic": -26.6, "principal_values": [-41.0, -20.4, -18.3]}, {"atom": "Si82", "isotope": "Si-29", "isotropic": -30.6, "principal_values": [-39.1, -27.1, -25.5]}, {"atom": "Si81", "isotope": "Si-29", "isotropic": -28.3, "principal_values": [-36.9, -24.6, -23.5]}], "localised_orbitals": [{"eV": -0.12, "spin": "up", "filling": 1.0, "share_on_the_near_atoms": 0.64, "largest_shares": {"Si97": 0.31, "Si91": 0.07, "Si94": 0.06}}, {"eV": 1.51, "spin": "down", "filling": 0.0, "share_on_the_near_atoms": 0.45, "largest_shares": {"Si97": 0.21, "Si91": 0.04, "Si94": 0.04, "Si82": 0.03}}], "included_correction_for_periodic_images_eV": 0.0}], "passivated_in_HSE06": [{"charge": "0", "net_spin_moment_mu_B": 0, "atoms": [{"atom": "Si97", "bonds_angstrom": {"H108": 1.483, "O107": 1.667, "Si94": 2.315, "Si91": 2.319}, "bond_angles_degrees": [106.8, 108.1, 108.4, 109.3, 109.6, 114.5], "iao_charge": 0.65, "iao_charge_in_the_clean_stack": 0.65}, {"atom": "H108", "bonds_angstrom": {"Si97": 1.483}, "iao_charge": -0.11, "iao_charge_in_the_clean_stack": -0.11}], "distances_across_the_defect_angstrom": {"Si97–H108": 1.48}, "largest_move_of_a_host_atom_angstrom": {"within 5 Å": 0.0, "beyond": 0.0}, "included_correction_for_periodic_images_eV": 0.0, "near_atoms_angstrom": {"Si97": [0.38, 0.37, -0.51], "H108": [-0.38, -0.37, 0.51], "O107": [1.42, 1.44, 0.24], "Si91": [1.67, -1.15, -1.71], "Si94": [-1.06, 1.63, -1.81], "O223": [0.19, 0.63, 2.75], "O113": [-2.16, 2.24, 1.01], "O170": [-0.46, -2.14, 2.69], "Si138": [0.29, -0.86, 3.42], "Si98": [2.52, 2.62, -0.22], "Si102": [-2.01, 3.15, -0.3], "Hf214": [-1.54, 1.91, 2.87], "O111": [2.59, -2.49, 1.18], "Si86": [-2.53, 0.15, -2.88], "Si83": [0.19, -2.54, -2.93], "O192": [1.79, -1.48, 3.24], "Si82": [2.96, 0.23, -3.09], "Si81": [0.28, 2.94, -3.17], "O115": [-2.73, -3.17, 1.41]}}], "hydrogen's_vibrations_in_r²SCAN": {"charge": "0", "stretches_with_only_that_bond's_atoms_moving_per_cm": [{"bond": "Si97–H108", "length_angstrom": 1.483, "with_H": {"harmonic": 2210, "anharmonic_fundamental": 2142}, "with_D": {"harmonic": 1590, "anharmonic_fundamental": 1555}}], "harmonic_modes_of_its_H_with_all_other_atoms_held_per_cm": [644, 777, 2176], "their_zero_point_energy_eV": {"H": 0.223, "D": 0.158}}, "run_times": ["r²SCAN relaxation in our DFT code, 38 runs (233 to 235 atoms): 93 to 1,264 s each on 16 vCPUs (AMD EPYC, AMD EPYC 9755, Intel Xeon, Intel Xeon 6975P-C, Intel Xeon Platinum 8259CL).", "search of the defect's forms with the learned potential PET-MAD, 4 runs (233 to 235 atoms): 244 to 393 s each on 16 vCPUs (AMD EPYC, Intel Xeon).", "r²SCAN single point with a search for lower states in our DFT code, 10 runs (233 to 235 atoms): 191 to 1,253 s each on 16 vCPUs (AMD EPYC, AMD EPYC 9755, Intel Xeon, Intel Xeon 6975P-C).", "r²SCAN rough single points on the proposed forms in our DFT code, 6 runs (233 to 235 atoms): 83 to 201 s each on 16 vCPUs (AMD EPYC, AMD EPYC 9755, Intel Xeon).", "HSE06 relaxation in our DFT code, 8 runs (233 to 235 atoms): 396 to 1,246 s each on 16 vCPUs (AMD EPYC, AMD EPYC 9755, Intel Xeon).", "HSE06 single point with a search for lower states in our DFT code, 4 runs (233 to 234 atoms): 41 to 46 s each on one H200.", "HISS single point with a search for lower states in our DFT code, 3 runs (233 atoms): 63 to 80 s each on one H200.", "HISS single point with a search for lower states in our DFT code (234 atoms): 94 s on one H100.", "TASK single point with a search for lower states in our DFT code, 4 runs (233 to 234 atoms): 209 to 1,010 s each on 16 vCPUs (AMD EPYC, Intel Xeon).", "relaxations with a learned potential, and not DFT, 7 runs (234 to 235 atoms): 5 to 11 s each on one shared H100.", "HSE06 single point with a search for lower states in our DFT code, 4 runs (234 to 235 atoms): 846 to 2,137 s each on 32 vCPUs (AMD EPYC, Intel Xeon).", "HISS single point with a search for lower states in our DFT code (234 atoms): 1,043 s on 32 vCPUs (AMD EPYC).", "r²SCAN displacements of hydrogen in our DFT code (234 atoms): 556 s on 16 vCPUs (Intel Xeon 6975P-C)."]}